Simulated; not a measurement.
{"subject": "MgZnO₂ with Ce on 3.12% of the Mg sites (6.6×10²⁰ cm⁻³)", "series": ["Dopants on 3.12% of the Mg sites of MgZnO₂ (6.6×10²⁰ cm⁻³)", "Ce on Mg in MgZnO₂"], "host": {"name": "MgZnO₂", "space_group": "Pmc2_1", "conventional_vectors_ang": {"a": [-3.265, 0.0, 0.0], "b": [0.0, 5.614, 0.0], "c": [0.0, 0.0, -5.153]}, "about": "Its lattice was relaxed beforehand in our DFT code, with r²SCAN. It's an ordered model of an alloy whose real crystals are usually disordered.", "conduction_edge_at": "Γ", "valence_edge_at": "Γ"}, "cell": {"about": "One neutral dopant in a periodic cell with the undoped lattice, so the dopants form an ordered array, all of them substitutional, with no pairs, clusters or compensating defects. It doesn't show whether so much can be dissolved, or how much of it would be active in a real sample. In particular, one neutral dopant can't form a negative DX centre by taking another's electron.", "formula": "Mg31Zn32O64Ce", "nearest_dopants_apart_ang": 12.2, "vectors_ang": [[6.529, 0.0, 10.305], [6.529, 0.0, -10.305], [6.529, 11.228, 0.0]]}, "structure": {"method": "r²SCAN in VASP 6.6.1 (our patched build), on a k-mesh of 3×3×3, through Γ, with our own optimiser. PBEsol first relaxed 6 starts with no symmetry in a cell of 64 atoms: the dopant on its site, with its neighbours moved out or in, with a bond broken in either of two ways, and shaken. r²SCAN then relaxed the lowest few there, each with the symmetry that it nearly had, and the best once more with no symmetry and a bond stretched. That search was repeated in a cell of 32 atoms, where free electrons cost more, and its best form, if new, was tried too. The lowest, and up to five others that might be lower at this concentration, were then relaxed in this cell. A form with less symmetry is taken only if it's lower by about 0.03 eV. In r²SCAN, a dopant whose valence differs from the replaced atom's began with a moment, and unless one is given lost it, or was lower without it. A hybrid's own relaxation, which wasn't run, might trap a carrier that this leaves free.", "known_error": "The search can miss a lower form for a dopant with two or more spare electrons. ", "site": "Mg site, beside 4 O", "point_group": "m", "keeps_the_site's_symmetry": true, "dopant's_move_ang": 0.08, "bonds_ang": ["O 2.223", "O 2.223", "O 2.225", "O 2.266"], "moment_bohr_magnetons": 1.01, "the_replaced_atom's_bonds_ang": ["O 1.957", "O 1.957", "O 1.967", "O 1.973"], "atoms_near_the_dopant_ang": ["Ce 0.000 0.000 0.000", "O 1.881 1.016 0.608", "O -1.881 1.016 0.608", "O 0.000 -2.127 0.652", "O 0.000 -0.089 -2.265", "O 0.000 -0.065 2.980", "Zn 1.720 0.927 2.611", "Zn -1.720 0.927 2.611", "Mg 0.000 -2.030 2.626", "Zn -1.688 0.911 -2.723", "Zn 1.688 0.911 -2.723", "Zn 1.698 2.869 -0.072", "Zn -1.698 2.869 -0.072", "Zn -1.678 -2.921 -0.076", "Zn 1.678 -2.921 -0.076", "Mg 3.385 -0.018 -0.082", "Mg -3.385 -0.018 -0.082", "Mg 0.000 -2.008 -2.758", "O 0.000 3.691 0.540", "O -3.256 -1.884 0.515", "O 3.256 -1.884 0.516", "O -1.630 2.759 -2.048", "O 1.630 2.759 -2.048", "O 3.268 -0.060 -2.046", "O -3.268 -0.060 -2.046", "O 1.619 -2.841 -2.054", "O -1.619 -2.841 -2.054"]}, "lattice_strain": {"method": "r²SCAN in VASP 6.6.1 (our patched build): the doped cell's stress, less the undoped cell's and corrected for the plane waves' cutoff and the forces left on its atoms, over the host's stiffness. This is the strain that would free the cell, to first order, averaged over the dopant's orientations. It includes the free carriers' own effect. The bands below are at the undoped lattice, and the gap's further change is the undoped host's under this strain, in r²SCAN.", "known_error": "Against measured lattices, for 17 dopants in Si, Ge, diamond, GaAs, GaSb and two oxides, the median error in the strain over the dopants' density was 0.25 Å³, or 9%, with every sign right, which passed our check. In those oxides, Nb's in SrTiO₃ was 1% too large, and Sn's in In₂O₃ 37% too small. It has no layered host.", "mean_linear_strain_percent": 0.406, "by_axis_percent": {"along a": 0.558, "along b": 0.352, "along c": 0.309}, "linear_strain_over_the_dopants'_density_ang3": 6.14, "gap's_further_change_eV": -0.034}, "bands": {"method": "Each method is a self-consistent run in VASP 6.6.1 (our patched build) on the structure above, with a Gaussian smearing of 0.08 eV and no spin–orbit coupling. Our own script unfolds its orbitals by projecting them on the host's Bloch states. A doped cell's band edge is where most of the weight of the host's edge state has gone, so the dopant's own states may lie in the gap beyond it. Where the dopant splits degenerate states, an edge or valley is the mean of those that fold onto one k-point of the cell. Changes are from the same cell with no dopant, and an edge's own shift is against the mean potential at the cores of the host's atoms beyond the dopant's neighbours. A share on an atom is that of the weight within all the atoms' spheres. Carriers count as free where over half of their orbital (or 35%, if that gives a whole number of them) lies on the host's few states nearest the edge, or nearly all on its nearest dozen, and the edge itself holds some. Two filled orbitals that share one such state evenly count as one. The plane waves reach 430 eV, with the PAW files Ce_GW, Mg_GW, O_GW and Zn_GW. The undoped host's Fermi surface for that many carriers comes from fine k-meshes of its primitive cell, in the same method, at 0 K, and gives the rigid bands' values. The unfolded band's shift and slope at one pair of k-points then give the values with the dopant, and those with the same carriers in a uniform background in its place. Those points lie away from the array's Bragg planes, on HSE06's surface for the nearest of 0.5, 1, 2 or 3 carriers in the cell. An ordered array also slows an orbital just by mixing in the host's states that it folds nearby, as a random alloy wouldn't. So the slope is divided by that which the same mixture of up to 14 of the nearest would have in the rigid bands. The Fermi level and the edges keep the array's repulsion between those states, except among nearly level ones, whose mean is taken. The optical mass is ne²/ε₀ωp², with ωp unscreened, so a measured plasma edge lies lower by about √ε∞. It has no enhancement by phonons. None of these functionals has the carriers' dynamical screening, which narrows a real doped crystal's gap, and only the hybrid has part of their exchange. The absorption edge is the lowest vertical transition that the carriers don't block, whether or not it's allowed, with no excitons or band tails. The band that holds no carriers is taken to shift as its edge does. The array folds host states near the conduction edge onto each other, and the dopant's self-consistent potential mixes them. The scattering potential is the root-mean-square matrix element between those that first become nearly level, about 0.78 eV from the edge and 0.56 Å⁻¹ apart, times the cell's volume. Where a second band is nearly level at the same wavevector, the mean includes the element with it too, which may be zero by symmetry. In the Born approximation the rate of scattering between them goes as its square. It isn't a mobility, and says nothing of scattering between other states. It's left out where the dopant mixes them strongly with further levels. Levels are from the doped cell's valence edge, and their ranges are over the k-points that were run. The dopant's own are the states with over a quarter of their weight on it, within the energies that were looked at.", "known_error": "The masses missed our check against measured plasma energies: for 10 pairs of host and dopant, HSE06's median error was 32%, and the meta-GGAs' 19 to 34%. In HSE06, Mo in In₂O₃ got no mass, and counts as a miss. P in Ge was within 1%, Sn in In₂O₃ about 10% too light, C in GaAs 45% too heavy, and Nb in SrTiO₃ 65% too light. Two labs' masses for Al in ZnO themselves differ by a factor of 1.8. The rise of the absorption edge, or of the Fermi level over the valence edge, missed our check: for 10 donors in oxides and GaN, HSE06's was always above the measured one, by a median of 0.24 eV, or 82%, and the meta-GGAs' by 0.23 to 0.29 eV. It had the right order in 39 of the 41 pairs of one lab's samples that differ by over 0.05 eV. The gap's narrowing by carriers missed our check: for Si in β-Ga₂O₃ and Zn in GaAs, HSE06 gave only about 12% of that inferred from measurements, and the meta-GGAs about 5%. Which of a dopant's carriers are bound, and its own levels, weren't checked against measurements, and one dopant in a cell can't be a mixture of charge states. Mo on 6.25% of In₂O₃'s In sites has no free electrons here in HSE06, though measured Mo-doped films have 2 to 5×10²⁰ cm⁻³. In our tests on F in ZnO and Al in Si, a cutoff of 620 eV with finer grids moved the meta-GGAs' change of gap, Fermi level and mass by at most 1%. For Al in 54 atoms of Si, a finer k-mesh moved HSE06's by 3%, 1% and under 1%. The array's shape matters. For 147 dopants in two shapes of cell, scaled to one concentration, r²SCAN's change of gap differed by a median of 0.012 eV (28% of it), and for one in ten by over 0.04 eV, or more than its own size. Between two shapes of cell, for 120 donors and acceptors in r²SCAN, the dopant's effect on the Fermi level differed by a median of 0.006 eV (2% of its depth), and for one in ten by over 0.04 eV (9%). Its effect on the mass differed by under 4% of the mass for nine in ten. ", "r²SCAN, a meta-GGA": {"k_mesh": "3×3×3, through Γ", "spin": "It was started with a moment, and the array's moments are all parallel. An edge's level is the two spins' mean.", "outcome": "Each dopant gives 1 free electron to the host's conduction band, or 6.6×10²⁰ cm⁻³.", "moment_bohr_magnetons": {"cell": 1.01, "in_the_dopant's_sphere": 0.89, "in_its_neighbours'": -0.03}, "undoped_gap_eV": 2.659, "gap_change_eV": -0.007, "conduction_edge": {"shift_eV": -0.027, "weight_kept_percent": 96, "on_the_dopant_percent": 2.3, "minority_spin_over_majority_eV": 0.01}, "valence_edge": {"shift_eV": -0.02, "weight_kept_percent": 95, "on_the_dopant_percent": 0.1, "split_in_the_majority_spin_between": [{"shift_eV": -0.041, "weight_percent": 29}, {"shift_eV": 0.005, "weight_percent": 61}], "minority_spin_over_majority_eV": 0.0}, "free_electrons": {"with_the_dopant": {"fermi_level_above_the_conduction_edge_eV": 0.735, "fermi_level_above_the_valence_edge_eV": 3.387, "absorption_edge's_rise_eV": 0.733, "optical_mass_in_electron_masses": 0.455, "unscreened_plasma_energy_eV": 1.42}, "undoped_in_a_uniform_background": {"gap_change_eV": -0.014, "fermi_level_above_the_conduction_edge_eV": 0.754, "absorption_edge's_rise_eV": 0.745, "optical_mass_in_electron_masses": 0.438, "unscreened_plasma_energy_eV": 1.44}, "undoped_with_rigid_bands": {"fermi_level_above_the_conduction_edge_eV": 0.752, "absorption_edge's_rise_eV": 0.757, "optical_mass_in_electron_masses": 0.438, "optical_mass_by_axis": {"along a": 0.429, "along b": 0.448, "along c": 0.439}, "unscreened_plasma_energy_eV": 1.44, "states_at_the_fermi_level_per_eV_cm3": 1.6e+21}, "rigid_bands'_change_with_spin_orbit_coupling": {"fermi_level's_depth_eV": 0.0, "optical_mass_percent": 0}}, "band_at_the_fermi_surface": {"slope_over_the_undoped_band's": 0.96, "with_only_the_seven_nearest_put_down_to_the_array": 0.96, "with_the_array's_own_slowing": 0.95, "weight_kept_percent": 93, "on_the_dopant_percent": 6.3, "mostly_in_its_shell": "f", "on_the_replaced_atom_when_undoped_percent": 0.3}, "scattering_potential_for_electrons_eV_ang3": 65.0, "dopant's_own_levels": [{"shell": "f", "lies": "in the conduction band", "spin": "majority", "mean_eV": 3.18, "range_eV": [3.18, 3.18], "filled_percent": 100, "on_the_dopant_percent": 98}, {"shell": "f", "lies": "in the conduction band", "spin": "majority", "mean_eV": 4.66, "range_eV": [3.95, 5.26], "filled_percent": 0, "on_the_dopant_percent": 82}, {"shell": "f", "lies": "in the conduction band", "spin": "minority", "mean_eV": 5.19, "range_eV": [4.53, 6.16], "filled_percent": 0, "on_the_dopant_percent": 78}, {"shell": "d", "lies": "in the conduction band", "spin": "majority", "mean_eV": 6.04, "range_eV": [5.96, 6.12], "filled_percent": 0, "on_the_dopant_percent": 49}], "energies_looked_at_eV": [-1.2, 6.2]}, "TASK, a meta-GGA made for band gaps": {"k_mesh": "3×3×3, through Γ", "spin": "It was started with a moment, and the array's moments are all parallel. An edge's level is the two spins' mean.", "outcome": "Each dopant gives 1 free electron to the host's conduction band, or 6.6×10²⁰ cm⁻³.", "moment_bohr_magnetons": {"cell": 1.04, "in_the_dopant's_sphere": 0.96, "in_its_neighbours'": -0.05}, "undoped_gap_eV": 3.782, "gap_change_eV": -0.055, "conduction_edge": {"shift_eV": -0.074, "weight_kept_percent": 94, "on_the_dopant_percent": 3.9, "minority_spin_over_majority_eV": 0.027}, "valence_edge": {"shift_eV": -0.019, "weight_kept_percent": 95, "on_the_dopant_percent": 0.1, "split_in_the_minority_spin_between": [{"shift_eV": -0.035, "weight_percent": 31}, {"shift_eV": 0.006, "weight_percent": 59}], "minority_spin_over_majority_eV": 0.0}, "free_electrons": {"with_the_dopant": {"fermi_level_above_the_conduction_edge_eV": 0.656, "fermi_level_above_the_valence_edge_eV": 4.383, "absorption_edge's_rise_eV": 0.605, "optical_mass_in_electron_masses": 0.498, "unscreened_plasma_energy_eV": 1.35}, "undoped_in_a_uniform_background": {"gap_change_eV": -0.048, "fermi_level_above_the_conduction_edge_eV": 0.691, "absorption_edge's_rise_eV": 0.648, "optical_mass_in_electron_masses": 0.456, "unscreened_plasma_energy_eV": 1.41}, "undoped_with_rigid_bands": {"fermi_level_above_the_conduction_edge_eV": 0.687, "absorption_edge's_rise_eV": 0.691, "optical_mass_in_electron_masses": 0.458, "optical_mass_by_axis": {"along a": 0.446, "along b": 0.473, "along c": 0.458}, "unscreened_plasma_energy_eV": 1.41, "states_at_the_fermi_level_per_eV_cm3": 1.6e+21}}, "band_at_the_fermi_surface": {"slope_over_the_undoped_band's": 0.92, "with_only_the_seven_nearest_put_down_to_the_array": 0.92, "with_the_array's_own_slowing": 0.89, "weight_kept_percent": 84, "on_the_dopant_percent": 15.0, "mostly_in_its_shell": "f", "on_the_replaced_atom_when_undoped_percent": 0.3}, "scattering_potential_for_electrons_eV_ang3": 96.0, "dopant's_own_levels": [{"shell": "f", "lies": "in the conduction band", "spin": "majority", "mean_eV": 3.94, "range_eV": [3.94, 3.94], "filled_percent": 100, "on_the_dopant_percent": 99}, {"shell": "f", "lies": "in the conduction band", "spin": "majority", "mean_eV": 4.49, "range_eV": [4.35, 4.53], "filled_percent": 4, "on_the_dopant_percent": 52}, {"shell": "f", "lies": "in the conduction band", "spin": "majority", "mean_eV": 5.09, "range_eV": [4.71, 5.53], "filled_percent": 0, "on_the_dopant_percent": 89}, {"shell": "f", "lies": "in the conduction band", "spin": "minority", "mean_eV": 5.89, "range_eV": [5.5, 6.7], "filled_percent": 0, "on_the_dopant_percent": 82}, {"shell": "d", "lies": "in the conduction band", "spin": "majority", "mean_eV": 6.87, "range_eV": [6.74, 7.04], "filled_percent": 0, "on_the_dopant_percent": 41}], "energies_looked_at_eV": [-1.1, 7.2]}, "LAK, a meta-GGA made for gaps and bonding": {"k_mesh": "3×3×3, through Γ", "spin": "It was started with a moment, and the array's moments are all parallel. An edge's level is the two spins' mean.", "outcome": "Each dopant gives 1 free electron to the host's conduction band, or 6.6×10²⁰ cm⁻³.", "moment_bohr_magnetons": {"cell": 1.01, "in_the_dopant's_sphere": 1.0, "in_its_neighbours'": -0.04}, "undoped_gap_eV": 2.854, "gap_change_eV": 0.004, "conduction_edge": {"shift_eV": -0.016, "weight_kept_percent": 96, "on_the_dopant_percent": 2.5, "minority_spin_over_majority_eV": 0.012}, "valence_edge": {"shift_eV": -0.019, "weight_kept_percent": 95, "on_the_dopant_percent": 0.1, "split_in_the_majority_spin_between": [{"shift_eV": -0.038, "weight_percent": 31}, {"shift_eV": 0.006, "weight_percent": 58}], "minority_spin_over_majority_eV": 0.0}, "free_electrons": {"with_the_dopant": {"fermi_level_above_the_conduction_edge_eV": 0.72, "fermi_level_above_the_valence_edge_eV": 3.578, "absorption_edge's_rise_eV": 0.727, "optical_mass_in_electron_masses": 0.458, "unscreened_plasma_energy_eV": 1.41}, "undoped_in_a_uniform_background": {"gap_change_eV": -0.004, "fermi_level_above_the_conduction_edge_eV": 0.741, "absorption_edge's_rise_eV": 0.74, "optical_mass_in_electron_masses": 0.44, "unscreened_plasma_energy_eV": 1.44}, "undoped_with_rigid_bands": {"fermi_level_above_the_conduction_edge_eV": 0.74, "absorption_edge's_rise_eV": 0.744, "optical_mass_in_electron_masses": 0.44, "optical_mass_by_axis": {"along a": 0.431, "along b": 0.449, "along c": 0.441}, "unscreened_plasma_energy_eV": 1.44, "states_at_the_fermi_level_per_eV_cm3": 1.6e+21}}, "band_at_the_fermi_surface": {"slope_over_the_undoped_band's": 0.96, "with_only_the_seven_nearest_put_down_to_the_array": 0.96, "with_the_array's_own_slowing": 0.95, "weight_kept_percent": 92, "on_the_dopant_percent": 6.5, "mostly_in_its_shell": "f", "on_the_replaced_atom_when_undoped_percent": 0.3}, "scattering_potential_for_electrons_eV_ang3": 67.0, "dopant's_own_levels": [{"shell": "f", "lies": "in the conduction band", "spin": "majority", "mean_eV": 3.08, "range_eV": [3.08, 3.08], "filled_percent": 100, "on_the_dopant_percent": 99}, {"shell": "f", "lies": "in the conduction band", "spin": "majority", "mean_eV": 4.9, "range_eV": [4.02, 5.74], "filled_percent": 0, "on_the_dopant_percent": 82}, {"shell": "f", "lies": "in the conduction band", "spin": "minority", "mean_eV": 5.5, "range_eV": [4.82, 6.51], "filled_percent": 0, "on_the_dopant_percent": 76}, {"shell": "d", "lies": "in the conduction band", "spin": "majority", "mean_eV": 6.17, "range_eV": [6.07, 6.27], "filled_percent": 0, "on_the_dopant_percent": 47}], "energies_looked_at_eV": [-1.2, 6.4]}, "no_result": {"HSE06": "It wasn't run in this cell."}, "agreement": "The methods agree on the number of free carriers. At the undoped lattice the gap changes by no more than 0.01 eV in r²SCAN and LAK, and narrows in TASK. Against the rigid bands', the optical mass changes by no more than 8% in r²SCAN and LAK, and rises in TASK. That difference may be due to the correction for the array, rather than to the functionals."}, "run_times": ["PBEsol relaxation of a doped cell in VASP, 12 runs (32 to 64 atoms): 196 to 1,793 s each on 8 vCPUs (AMD EPYC, Intel Xeon).", "r²SCAN relaxation of a doped cell in VASP, 9 runs (32 to 128 atoms): 1,129 to 11,684 s each on 32 vCPUs (AMD EPYC, Intel Xeon).", "r²SCAN bands of the doped cell in VASP (128 atoms): 5,478 s on 32 vCPUs (Intel Xeon).", "r²SCAN bands of the undoped cell in VASP (128 atoms): 1,549 s on 32 vCPUs (Intel Xeon).", "r²SCAN bands of the undoped cell with carriers in a uniform background in VASP (128 atoms): 1,183 s on 32 vCPUs (AMD EPYC).", "TASK bands of the doped cell in VASP (128 atoms): 5,566 s on 32 vCPUs (AMD EPYC).", "TASK bands of the undoped cell in VASP (128 atoms): 2,037 s on 32 vCPUs (AMD EPYC).", "TASK bands of the undoped cell with carriers in a uniform background in VASP (128 atoms): 1,619 s on 32 vCPUs (AMD EPYC).", "LAK bands of the doped cell in VASP (128 atoms): 3,679 s on 32 vCPUs (AMD EPYC).", "LAK bands of the undoped cell in VASP (128 atoms): 1,264 s on 32 vCPUs (AMD EPYC).", "LAK bands of the undoped cell with carriers in a uniform background in VASP (128 atoms): 1,695 s on 32 vCPUs (Intel Xeon).", "r²SCAN stress of the doped cell in VASP (128 atoms): 11,769 s on 32 vCPUs (AMD EPYC).", "r²SCAN stress of the undoped cell in VASP (128 atoms): 3,729 s on 32 vCPUs (AMD EPYC)."]}